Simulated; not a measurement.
{"formula": "Ba2Cu2Al", "space_group": "Immm", "property": "relaxed structure and formation energy", "method": {"name": "r²SCAN", "program": "dft", "known_error": "On alloys and other crystals with few anions or none in our tests, it missed measured formation enthalpies by 0.05 eV per atom and volumes by 1.5% on average. Its competing phases and elements may have used any of our builds. Put on one zero, their energies agreed within 0.13 meV per atom in nine of ten, but about one magnetic run in fifty ended in another state."}, "notes": ["A learned potential took the relaxation's first steps, and DFT finished it. No distortion of lower symmetry was looked for, except any that an order of spins or orbitals brings, so the crystal may be unstable against one.", "The hull is built from a list of measured and predicted phases of these elements, in the same method. Most of those were relaxed by a learned potential and then loosely by DFT, which in a few left the potential's cell as it was.", "In our tests the cohesive energies of 22 transition metals missed by 0.4 eV per atom on average, and a compound carries its elements' errors in proportion.", "The states at the Fermi level are averaged over about 0.1 eV.", "The formation energy is relative to bcc Ba, fcc Cu and fcc Al."], "caution": "Some of these results are doubtful; see the notes after them.", "values": {"formation_energy_eV_per_atom": -0.113, "energy_above_hull_meV_per_atom": 66, "cohesive_energy_eV_per_atom": 3.2, "band_gap_eV": 0.0, "states_at_fermi_level_per_eV_per_atom": 0.79, "unenhanced_sommerfeld_coefficient_mJ_per_K2_per_mol_of_atoms": 1.86, "density_g_per_cm3": 5.03, "volume_Å3_per_atom": 28.29, "magnetic_order": "none", "dimensions_of_bonding": 3, "is_polar": false, "nearest_neighbours_Å": {"Cu–Cu": 2.43, "Cu–Al": 2.51, "Ba–Cu": 3.44}, "neighbours": {"Ba": "6 Cu (2 at 3.44 and 4 at 3.47 Å), 5 Ba (1 at 3.64 and 4 at 4.12 Å) and 4 Al (2 at 3.67 and 2 at 3.90 Å)", "Cu": "1 Cu at 2.43 Å, 2 Al at 2.51 Å and 6 Ba (2 at 3.44 and 4 at 3.47 Å)", "Al": "4 Cu at 2.51 Å and 8 Ba (4 at 3.67 and 4 at 3.90 Å)"}, "lowest_mixture_of_other_formulas": [{"formula": "BaCu2Al", "space_group": "R-3m", "share_of_atoms": 0.8, "formation_energy_eV_per_atom": -0.224, "structure_is_by_analogy": true}, {"formula": "Ba", "share_of_atoms": 0.2}], "energy_above_that_mixture_meV_per_atom": 66}, "structure": {"cell": {"a": 4.402, "b": 6.38, "c": 10.075}, "sites": [["Ba", "4i", 0, 0, 0.3192], ["Cu", "4g", 0, 0.1901, 0], ["Al", "2b", 0, 0.5, 0.5]], "relaxed_in": "r²SCAN", "before_relaxation": {"source": "a calculated one from the Alexandria database", "space_group": "Immm", "cell": {"a": 4.405, "b": 6.398, "c": 10.193}, "sites": [["Ba", "4i", 0, 0, 0.3168], ["Cu", "4g", 0, 0.1959, 0], ["Al", "2b", 0, 0.5, 0.5]]}}, "notes_on_the_results": {"notes": ["Another structure of this formula, one from Alexandria in space group R-3m, lies 61 meV per atom below the crystal. That structure has a formation energy of −0.174 eV per atom and 31.3 Å³ per atom, and is listed with 5 atoms in its primitive cell. On its own mesh of k-points, that structure's gap is zero in r²SCAN.", "No lower state came from starting with parallel or opposed spins."]}, "run_times": {"relaxation_and_ground_state": ["The learned potential PET-MAD, first guess at the structure, which DFT may not use (5 atoms): 15 s on 4 vCPUs (AMD EPYC).", "r²SCAN single point, 9 runs: from 9 s (5 atoms, 256 k-points, light settings) to 33 s (10 atoms, 128 k-points, spin-polarised, light settings) on 4 vCPUs (Intel Xeon), summing to 2.9 min.", "r²SCAN single point, 2 runs (10 atoms, 128 k-points, spin-polarised, light settings): 12 to 15 s each on 16 vCPUs (Intel Xeon).", "r²SCAN relaxation (5 atoms, 288 k-points, 5 steps): 28 s on 4 vCPUs (Intel Xeon).", "r²SCAN single point with band energies (5 atoms, 288 k-points, bands at 249 k-points): 24 s on 4 vCPUs (Intel Xeon).", "Together these used 23 vCPU-minutes."]}}